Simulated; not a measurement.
{"formula": "MgFe3B4", "space_group": "Cmcm", "property": "orbital make-up of the electronic states", "method": {"name": "r²SCAN, with Löwdin's projections of the states", "program": "our DFT code", "known_error": "In our tests on 61 crystals, our DFT code and VASP agreed within 0.05 eV on a centre and 1 point on a share nine times in ten, but another choice of orbitals often changes a share by 10 to 60% of itself, and typically moves a centre by 0.1 eV, or by 0.3 for an early metal's d and 0.7 for a metal's p."}, "notes": ["Our DFT code projects the states on free atoms' orbitals, made orthogonal by Löwdin's method, and our own script averages over energy, so counts and shares are approximate.", "A shell's centre is the mean energy of the middle 80% of its filled states, over all its element's atoms, and its marks are the means around their 10% and 90% points. Its count includes its share of the bonds, so a formally empty shell has one too.", "Energies are from the Fermi level, and states are counted down to −12 eV, or −17 for B 2p. A shell may have gaps between its marks, so its centre is a mean and needn't be a level. Weight in a distant band can pull a mark far out, and the centre too.", "Densities of states are of both spins, and are converged to about 5%, except beside narrow peaks and in dips. Those at the Fermi level are averaged over about 0.1 eV, so beside a steep edge they take in its tail.", "The rest of the states lies in shells that aren't named, such as most elements' outer s, or in no orbital, as between the atoms. Most metals' empty p shells aren't projected on, so their neighbours' counts and shares take in part of that weight.", "The remaining notes are on the crystal's structure and ground state.", "r²SCAN puts the magnetic metals Cr, Fe and Co too low in energy beside many of their compounds, so one that has been made can seem unstable, most of all where that element is among its competing phases.", "r²SCAN can give a metal moments that are too large, or that the real one lacks, and can choose the wrong order."], "caution": "The crystal's structure or ground state is in some doubt; see the notes after the results.", "values": {"filled_shells": {"Fe 3d": {"electrons_per_atom": 6.9, "centre_eV": -2.45, "lower_mark_eV": -5.2, "upper_mark_eV": -0.7}, "B 2p": {"electrons_per_atom": 2.6, "centre_eV": -4.68, "lower_mark_eV": -9.6, "upper_mark_eV": -1.5}}, "states_at_the_fermi_level_per_eV_per_atom": 0.27, "mean_states_per_eV_per_atom_in_ranges_from_the_fermi_level": {"−1.5 to 0 eV": 0.64, "−0.3 to 0 eV": 0.3, "0 to 0.3 eV": 0.28, "0 to 1.5 eV": 0.37}, "shares_at_the_fermi_level_percent": {"Fe 3d": 78, "B 2p": 15, "the rest": 7}, "states_at_the_fermi_level_per_eV_per_atom_of_its_element": {"Fe 3d": 0.56, "B 2p": 0.08}}, "structure": {"cell": {"a": 2.832, "b": 10.991, "c": 9.019}, "sites": [["Mg", "4a", 0, 0, 0], ["Fe", "4c", 0, 0.4918, 0.25], ["Fe", "8f", 0, 0.2927, 0.6083], ["B", "4c", 0, 0.1309, 0.25], ["B", "4c", 0, 0.8567, 0.25], ["B", "8f", 0, 0.3404, 0.1148]], "relaxed_in": "r²SCAN", "starting_structure": "a guess, made by putting other elements into another crystal's structure, and relaxing or resizing it with learned potentials"}, "ground_state": {"method": "r²SCAN", "program": "our DFT code", "energy_above_hull_meV_per_atom": 155, "magnetic_order": "ferrimagnetic", "kind_of_order_is_decided_in_this_method": false}, "notes_on_the_results": {"notes": ["Within 1.5 eV of the Fermi level the density of states, per eV and atom and averaged over about 0.1 eV, is highest (0.97) at −1.40 eV. Within 1.5 eV of the Fermi level it is lowest (0.25) at +0.35 eV.", "The remaining notes are on the crystal's structure and ground state.", "The magnetic order is undecided, since the lowest states are too close to rank with confidence.", "In its magnetic order, a distortion shifts atoms by up to 0.04 Å, which is averaged out in the structure that is given."]}, "run_times": {"this_property": ["Our DFT code, r²SCAN single point with density of states (16 atoms, 676 k-points, 4,608-point k-mesh for the density of states, spin-polarised): 3.5 min on 16 vCPUs (AMD EPYC)."]}}